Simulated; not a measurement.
{"formula": "LaCoSn3", "space_group": "I4mm", "property": "Bader charges", "method": {"name": "r²SCAN, with Bader's analysis of the density", "program": "our DFT code", "known_error": "In our tests on over 100 crystals, our DFT code's and VASP's mean charges of an element differed by 0.01 e in the median, and by about 0.3 e at most, in perchlorates, where our DFT code's match a calculation with all the electrons."}, "notes": ["Sites are numbered by element in the order of the structure's list, and are given only where an element's atoms differ by 0.05 e or more.", "A Bader charge is not an oxidation state: in a salt it's usually smaller, and in an alloy it also counts how the atoms share the space.", "Our own script averages the atoms' charges, and gives any maximum of the density on a bond between two like atoms of a non-metal or metalloid to those atoms.", "Electrons between the atoms, as in an electride, count as an atom's unless the density has a maximum there.", "The values leave out spin–orbit coupling.", "The remaining notes are on the crystal's structure and ground state.", "r²SCAN puts the magnetic metals Cr, Fe and Co too low in energy beside many of their compounds, so one that has been made can seem unstable, most of all where that element is among its competing phases. r²SCAN puts grey tin, the reference for Sn, about 0.1 eV per atom too far below white tin, the metal (against the real difference in Mehl et al., arXiv:2010.07168). So a metal's formation energy can be about 0.1 eV too high for each Sn atom, as our fit to measured intermetallics also finds, with a wide scatter. That changes its energy above the hull only where elemental Sn is a competing phase."], "structure": {"cell": {"a": 4.705, "c": 10.726}, "sites": [["La", "2a", 0, 0, 0], ["Co", "2a", 0, 0, 0.3207], ["Sn", "2a", 0, 0, 0.5476], ["Sn", "4b", 0, 0.5, 0.2394]], "relaxed_in": "r²SCAN", "starting_structure": "a calculated one from the Alexandria database"}, "values": {"mean_charges_e": {"La": 1.46, "Co": -0.59, "Sn": -0.29}, "charges_of_unlike_sites_e": {"Sn1": -0.56, "Sn2": -0.15}, "mean_basin_volumes_Å3": {"La": 24.0, "Co": 16.4, "Sn": 26.1}}, "ground_state": {"method": "r²SCAN", "program": "our DFT code", "energy_above_hull_meV_per_atom": 16, "magnetic_order": "none"}, "run_times": {"this_property": ["Our DFT code, r²SCAN single point with Bader charges (5 atoms, 864 k-points): 29 s on 4 vCPUs (AMD EPYC)."]}}